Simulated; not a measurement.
{"formula": "Ho3CuSiSe7", "space_group": "P6_3", "property": "refractive index and optical absorption", "method": {"name": "r²SCAN by independent particles, moved to HSE06's gap, without excitons, local fields, phonons or spin–orbit coupling", "program": "our DFT code", "known_error": "We have no test with 4f electrons held in the core, and in our tests on 54 other crystals with direct gaps over 1.2 eV, it missed the refractive index measured below the gap by 3% on average."}, "notes": ["The 4f electrons of Ho are held in the core, so every transition from or to them is missing, and the real crystal can absorb light below these onsets.", "The onsets share the error of HSE06's gap. In our tests on 80 compounds of Cu or Ag, HSE06 missed the measured gap by 0.35 eV on average, and was usually too narrow.", "Coordinates of k are in the reciprocal axes of the conventional cell.", "The remaining notes are on the crystal's structure and ground state.", "Ho is calculated as trivalent, with its 4f electrons held in the core, so their moment and levels are left out. Its PAW file is pslibrary's, regenerated with an added f projector that was set by agreement with VASP.", "r²SCAN puts Cu's and Ag's filled d levels too high, so such a compound's gap is typically 0.6 to 1.1 eV too narrow, and can close."], "structure": {"cell": {"a": 10.226, "c": 6.039}, "sites": [["Ho", "6c", 0.1373, 0.357, 0], ["Cu", "2a", 0, 0, 0.4378], ["Si", "2b", "1/3", "2/3", 0.5903], ["Se", "2b", "1/3", "2/3", 0.2162], ["Se", "6c", 0.0996, 0.5762, 0.7439], ["Se", "6c", 0.1034, 0.2617, 0.4575]], "relaxed_in": "r²SCAN", "starting_structure": "a calculated one from the Materials Project"}, "values": {"refractive_index_at_long_wavelengths": 2.77, "electronic_permittivity": 7.7, "refractive_index_at_589_nm": 3.01, "refractive_index_at_589_nm_by_polarisation": {"across c": 3.04, "along c": 2.94}, "birefringence_at_long_wavelengths": 0.066, "birefringence_at_589_nm": 0.102, "abbe_number": null, "onset_of_direct_absorption_at_1_per_μm_eV": 2.88, "onset_above_band_gap_eV": 0.37, "onset_of_direct_absorption_at_10_per_μm_eV": 3.33, "direct_absorption_at_589_nm_per_μm": 0, "efficiency_of_an_ideal_solar_cell_0.5_μm_thick_by_direct_absorption_percent": 5.7}, "ground_state": {"method": "r²SCAN", "program": "our DFT code", "energy_above_hull_meV_per_atom": 8, "magnetic_order_without_4f_moments": "none"}, "notes_on_the_results": {"notes": ["Every transition is moved up by 0.49 eV, which makes the least direct gap 2.63 eV, as in HSE06. The band gap in HSE06 is 2.51 eV, and without phonons nothing is absorbed between the two.", "The transition across r²SCAN's least direct gap, at a point near k = (0, 0, 0.29), is forbidden or nearly so: its Kane energy 2|p|²/m is under 0.01 eV. The first transition at that point whose mean Kane energy is 1 eV or more lies 0.98 eV higher.", "Some polarisation reaches 1 per μm at 2.87 eV, and at 3.06 eV all of them do, a spread of 0.19 eV. By axis, it is first reached at 2.87 eV across c and 3.06 eV along c.", "Up to 10 eV, the mean ε₂, smoothed by 0.1 eV, has a peak of 12 at 5.2 eV.", "The mean index rises by 0.2204 from 656 to 486 nm, for an Abbe number of 9.1, which doesn't count, since the crystal absorbs at or near those wavelengths.", "Sunlight (AM1.5G) offers 6.1 mA/cm² above the band gap of 2.51 eV, of which a film 500 nm thick on a mirror, with no reflection at its front, absorbs 2.8 by direct transitions. With only the radiative loss of a perfect absorber with that gap, a film's efficiency would be 5.7%."]}, "run_times": {"this_property": ["Our DFT code, HSE06 single point with band energies (24 atoms, 36 k-points, bands at 4 k-points): 6.0 min on 32 vCPUs (AMD EPYC).", "Our DFT code, r²SCAN single point with independent-particle optics (24 atoms, 45 k-points, 300 bands, k·p interpolation between the k-points): 3.5 min on 4 vCPUs (AMD EPYC).", "Our DFT code, r²SCAN single point with independent-particle optics (24 atoms, 45 k-points, 1 k-point for the optics, 71 empty bands): 1.7 min on 4 vCPUs (AMD EPYC).", "Together these used 3.6 vCPU-hours."]}}